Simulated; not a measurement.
{"formula": "LaPd5In2", "space_group": "Immm", "property": "Bader charges", "method": {"name": "r²SCAN, with Bader's analysis of the density", "program": "our DFT code", "known_error": "In our tests on over 100 crystals, our DFT code's and VASP's mean charges of an element differed by 0.01 e in the median, and by about 0.3 e at most, in perchlorates, where our DFT code's match a calculation with all the electrons."}, "notes": ["Sites are numbered by element in the order of the structure's list, and are given only where an element's atoms differ by 0.05 e or more.", "A Bader charge is not an oxidation state: in a salt it's usually smaller, and in an alloy it also counts how the atoms share the space.", "Our own script averages the atoms' charges, and gives any maximum of the density on a bond between two like atoms of a non-metal or metalloid to those atoms.", "Electrons between the atoms, as in an electride, count as an atom's unless the density has a maximum there."], "structure": {"cell": {"a": 4.263, "b": 5.771, "c": 12.786}, "sites": [["La", "2a", 0, 0, 0], ["Pd", "2d", 0.5, 0, 0.5], ["Pd", "8l", 0, 0.2371, 0.3864], ["In", "4j", 0.5, 0, 0.2856]], "relaxed_in": "r²SCAN", "starting_structure": "a calculated one from the Alexandria database"}, "values": {"mean_charges_e": {"La": 1.52, "Pd": -0.56, "In": 0.63}, "charges_of_unlike_sites_e": {"Pd1": -0.44, "Pd2": -0.58}, "mean_basin_volumes_Å3": {"La": 19.7, "Pd": 19.8, "In": 19.4}}, "ground_state": {"method": "r²SCAN", "program": "our DFT code", "energy_above_hull_meV_per_atom": 62, "magnetic_order": "none"}, "run_times": {"this_property": ["Our DFT code, r²SCAN single point with Bader charges (8 atoms, 540 k-points): 19 s on 4 vCPUs (AMD EPYC)."]}}